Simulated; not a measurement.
{"material": "Cu(111) on MgSiN₂(100) (β-NaFeO₂ structure)", "family": "metal films on covalent crystals", "design": {"metal": "Cu(111)", "substrate": "MgSiN2(100)"}, "interface": "Cu(111) on MgSiN₂(100) (β-NaFeO₂ structure)", "metal_structure": "fcc", "model": "A clean film on a clean face, at 0 K. It is strained to a common cell with at least six of its atoms to a layer, and never to a smaller one or a multiple of that, even where the two lattices match, so it usually meets the face at many different sites. The work of adhesion is the work to part them, or twice the metal's surface energy if that is less. The contact angle follows from it by the Young–Dupré equation.", "method": "r²SCAN+rVV10 with PAW at 450 eV, in the DFT code. The learned potential PET-MAD searched for the face's reconstruction and the film's placing, and DFT relaxed the lowest that it found, with the ceramic's lower half held and the film's outer layers rigid. There is no dipole correction. Each material's crystal and surface energy, and an insulator's band edges, were calculated once beforehand, and aren't among this design's timed runs.", "check_against_measurements": {"summary": "This method failed its check. The work of adhesion was compared with published wetting, mostly read at second hand. Nearly all is of liquid drops, whose works were divided by 0.78, the median ratio of the liquids' measured tensions to the calculated surface energies. On 27 pairs, changes were 0.65 J/m² off, where 0.45 was allowed and predicting none gives 0.61, and the values were 0.7 J/m² too high on average, perhaps because the measured faces were oxidised. Changes of metal on one crystal were 0.44 off, against 0.70, and changes of crystal 0.92, against 0.36. The angle was not scored, and the height and the barrier are unchecked. Only six of the listed crystals were compared, and no film of Sb, Bi or a compound.", "properties": {}}, "work_of_adhesion_J_per_m2": 1.79, "work_to_part_J_per_m2": 1.79, "work_to_part_before_sides_relax_J_per_m2": 2.56, "work_to_part_by_PET_MAD_J_per_m2": 1.43, "given_back_as_sides_relax_J_per_m2": {"film": 0.15, "ceramic": 0.62}, "contact_angle_degrees": 92, "metal_surface_energy_J_per_m2": 1.85, "ceramic_surface_energy_mean_of_both_faces_J_per_m2": 2.28, "first_layer_above_highest_ceramic_atom_angstrom": 1.92, "first_layer_to_nearest_ceramic_atom": {"Cu–N": {"least_angstrom": 2.12, "mean_angstrom": 2.62, "film_atoms": 12, "film_atoms_near_the_least": 6, "near_means_within_angstrom": 0.35}, "Cu–Mg": {"least_angstrom": 2.56, "mean_angstrom": 3.01, "film_atoms": 12, "film_atoms_near_the_least": 7, "near_means_within_angstrom": 0.35}, "Cu–Si": {"least_angstrom": 2.3, "mean_angstrom": 3.04, "film_atoms": 12, "film_atoms_near_the_least": 3, "near_means_within_angstrom": 0.35}}, "in_the_top_angstrom_of_a_cell_of_the_bare_face": "3 N, 2 Mg and 2 Si", "area_angstrom2": 64.2, "film_principal_strains": [-0.0113, -0.0149], "angle_as_laid_between_film_shortest_in_plane_bond_and_face_shortest_repeat_degrees": 0.0, "k_mesh": [5, 2, 1], "electron_barrier_with_HSE06_edges_eV": 3.32, "ceramic_HSE06_gap_on_its_mesh_eV": 5.58, "barrier_range_over_the_middle_atoms_eV": 0.56, "barrier_definition": "The bulk's HSE06 conduction edge, lined up on the electrostatic potential at the slab's middle atoms, less the slab's r²SCAN+rVV10 Fermi level. The range is the span of those atoms' line-ups. That span is between single sites of a thin, relaxed slab, and isn't the mean's error. In 173 test designs the innermost atoms alone moved the mean by at most about 0.25 eV.", "bulk_HSE06_and_r2SCAN_edges_seconds_on_16_CPUs": 57, "crystals": ["MgSiN₂ is indexed in Pna21, with a = 5.263 Å, b = 6.444 Å, c = 4.979 Å, as DFT relaxed it. It started from the Materials Project's entry mp-3677, which PET-MAD relaxed first."], "structure_relaxed_by_PET_MAD": {"cell_angstrom": [[0.0, 4.979, 0.0], [-12.888, 0.0, 0.0], [0.0, 0.0, 28.207]], "elements": ["N", "N", "Mg", "Mg", "Si", "Si", "N", "N", "N", "N", "Si", "Si", "Mg", "Mg", "N", "N", "N", "N", "Mg", "Mg", "Si", "Si", "N", "N", "N", "N", "Si", "Si", "Mg", "Mg", "N", "N", "N", "N", "Mg", "Mg", "Si", "Si", "N", "N", "N", "N", "Si", "Si", "Mg", "Mg", "N", "N", "N", "N", "Mg", "Mg", "Si", "Si", "N", "N", "N", "N", "Si", "Si", "Mg", "Mg", "N", "N", "Cu", "Cu", "Cu", "Cu", "Cu", "Cu", "Cu", "Cu", "Cu", "Cu", "Cu", "Cu", "Cu", "Cu", "Cu", "Cu", "Cu", "Cu", "Cu", "Cu", "Cu", "Cu", "Cu", "Cu", "Cu", "Cu", "Cu", "Cu", "Cu", "Cu", "Cu", "Cu", "Cu", "Cu", "Cu", "Cu", "Cu", "Cu", "Cu", "Cu", "Cu", "Cu", "Cu", "Cu", "Cu", "Cu", "Cu", "Cu"], "positions_angstrom": [[-5.499, 4.513, 5.5], [-11.943, 4.513, 5.5], [-5.625, 2.503, 5.537], [-12.069, 2.503, 5.537], [-2.481, 2.601, 6.056], [-8.925, 2.601, 6.056], [-2.608, 4.218, 5.852], [-9.052, 4.218, 5.852], [-3.867, 1.714, 6.28], [-10.311, 1.714, 6.28], [-4.124, 4.934, 6.349], [-10.567, 4.934, 6.349], [-0.771, 4.92, 6.391], [-7.215, 4.92, 6.391], [-0.985, 2.024, 6.592], [-7.428, 2.024, 6.592], [-4.21, 4.555, 8.116], [-10.654, 4.555, 8.116], [-4.063, 2.438, 8.281], [-10.506, 2.438, 8.281], [-0.795, 2.505, 8.318], [-7.239, 2.505, 8.318], [-0.62, 4.223, 8.411], [-7.064, 4.223, 8.411], [-5.841, 1.727, 8.925], [-12.285, 1.727, 8.925], [-5.635, 0.001, 9.025], [-12.079, 0.001, 9.025], [-2.43, 4.919, 9.099], [-8.874, 4.919, 9.099], [-2.22, 2.043, 9.228], [-8.664, 2.043, 9.228], [-5.45, 4.534, 10.718], [-11.897, 4.542, 10.721], [-5.66, 2.428, 10.875], [-12.106, 2.435, 10.881], [-2.417, 2.49, 10.937], [-8.862, 2.489, 10.937], [-2.609, 4.216, 11.034], [-9.057, 4.217, 11.044], [-3.84, 1.727, 11.563], [-10.288, 1.737, 11.568], [-4.035, -0.002, 11.643], [-10.484, 0.009, 11.651], [-0.802, 4.922, 11.708], [-7.241, 4.911, 11.709], [-1.009, 2.048, 11.9], [-7.449, 2.033, 11.882], [-4.228, 4.504, 13.332], [-10.689, 4.543, 13.347], [-4.024, 2.413, 13.545], [-10.455, 2.445, 13.555], [-0.854, 2.496, 13.61], [-7.285, 2.451, 13.596], [-0.63, 4.231, 13.654], [-7.065, 4.186, 13.644], [-5.834, 1.68, 14.195], [-12.284, 1.757, 14.235], [-5.646, -0.034, 14.24], [-12.102, 0.026, 14.256], [-2.443, -0.052, 14.319], [-8.874, -0.057, 14.322], [-2.248, 2.034, 14.556], [-8.684, 2.036, 14.538], [-5.564, 3.903, 16.474], [-5.6, 6.406, 16.292], [-7.697, 5.061, 16.684], [-9.919, 3.838, 16.589], [-7.825, 7.576, 16.382], [-9.859, 6.295, 16.491], [-11.996, 5.008, 16.573], [-14.146, 3.889, 16.6], [-12.038, 7.506, 16.246], [-14.235, 6.35, 16.42], [-3.502, 5.104, 16.663], [-3.373, 7.643, 16.364], [-4.161, 3.819, 18.593], [-4.189, 6.386, 18.558], [-6.266, 5.108, 18.6], [-8.454, 3.817, 18.607], [-6.333, 7.575, 18.451], [-8.453, 6.345, 18.607], [-10.594, 5.096, 18.613], [-12.738, 3.811, 18.594], [-10.638, 7.546, 18.547], [-12.773, 6.336, 18.502], [-14.892, 5.104, 18.597], [-14.905, 7.573, 18.574], [-2.716, 3.841, 20.651], [-2.716, 6.331, 20.651], [-4.864, 5.086, 20.651], [-7.012, 3.841, 20.651], [-4.864, 7.575, 20.651], [-7.012, 6.331, 20.651], [-9.16, 5.086, 20.651], [-11.308, 3.841, 20.651], [-9.16, 7.575, 20.651], [-11.308, 6.331, 20.651], [-13.456, 5.086, 20.651], [-13.456, 7.575, 20.651], [-5.58, 3.841, 22.707], [-5.58, 6.331, 22.707], [-7.728, 5.086, 22.707], [-9.876, 3.841, 22.707], [-7.728, 7.575, 22.707], [-9.876, 6.331, 22.707], [-12.024, 5.086, 22.707], [-14.172, 3.841, 22.707], [-12.024, 7.575, 22.707], [-14.172, 6.331, 22.707], [-3.432, 5.086, 22.707], [-3.432, 7.575, 22.707]]}, "structure_relaxed_by_DFT": {"cell_angstrom": [[0.0, 4.979, 0.0], [-12.888, 0.0, 0.0], [0.0, 0.0, 28.207]], "elements": ["N", "N", "Mg", "Mg", "Si", "Si", "N", "N", "N", "N", "Si", "Si", "Mg", "Mg", "N", "N", "N", "N", "Mg", "Mg", "Si", "Si", "N", "N", "N", "N", "Si", "Si", "Mg", "Mg", "N", "N", "N", "N", "Mg", "Mg", "Si", "Si", "N", "N", "N", "N", "Si", "Si", "Mg", "Mg", "N", "N", "N", "N", "Mg", "Mg", "Si", "Si", "N", "N", "N", "N", "Si", "Si", "Mg", "Mg", "N", "N", "Cu", "Cu", "Cu", "Cu", "Cu", "Cu", "Cu", "Cu", "Cu", "Cu", "Cu", "Cu", "Cu", "Cu", "Cu", "Cu", "Cu", "Cu", "Cu", "Cu", "Cu", "Cu", "Cu", "Cu", "Cu", "Cu", "Cu", "Cu", "Cu", "Cu", "Cu", "Cu", "Cu", "Cu", "Cu", "Cu", "Cu", "Cu", "Cu", "Cu", "Cu", "Cu", "Cu", "Cu", "Cu", "Cu", "Cu", "Cu"], "positions_angstrom": [[-5.499, 4.513, 5.5], [-11.943, 4.513, 5.5], [-5.625, 2.503, 5.537], [-12.069, 2.503, 5.537], [-2.481, 2.601, 6.056], [-8.925, 2.601, 6.056], [-2.608, 4.218, 5.852], [-9.052, 4.218, 5.852], [-3.867, 1.714, 6.28], [-10.311, 1.714, 6.28], [-4.124, 4.934, 6.349], [-10.567, 4.934, 6.349], [-0.771, 4.92, 6.391], [-7.215, 4.92, 6.391], [-0.985, 2.024, 6.592], [-7.428, 2.024, 6.592], [-4.21, 4.555, 8.116], [-10.654, 4.555, 8.116], [-4.063, 2.438, 8.281], [-10.506, 2.438, 8.281], [-0.795, 2.505, 8.318], [-7.239, 2.505, 8.318], [-0.62, 4.223, 8.411], [-7.064, 4.223, 8.411], [-5.841, 1.727, 8.925], [-12.285, 1.727, 8.925], [-5.635, 0.001, 9.025], [-12.079, 0.001, 9.025], [-2.43, 4.919, 9.099], [-8.874, 4.919, 9.099], [-2.22, 2.043, 9.228], [-8.664, 2.043, 9.228], [-5.452, 4.528, 10.715], [-11.899, 4.536, 10.719], [-5.662, 2.427, 10.872], [-12.107, 2.435, 10.876], [-2.418, 2.488, 10.932], [-8.863, 2.486, 10.932], [-2.609, 4.216, 11.032], [-9.058, 4.215, 11.04], [-3.842, 1.725, 11.559], [-10.29, 1.734, 11.564], [-4.037, -0.006, 11.64], [-10.486, 0.004, 11.648], [-0.802, 4.925, 11.714], [-7.241, 4.91, 11.709], [-1.01, 2.042, 11.889], [-7.452, 2.021, 11.869], [-4.23, 4.491, 13.318], [-10.693, 4.528, 13.333], [-4.037, 2.406, 13.539], [-10.468, 2.438, 13.55], [-0.856, 2.493, 13.6], [-7.29, 2.442, 13.584], [-0.636, 4.225, 13.646], [-7.068, 4.173, 13.627], [-5.845, 1.662, 14.174], [-12.293, 1.748, 14.218], [-5.644, -0.055, 14.247], [-12.098, 0.01, 14.268], [-2.455, -0.063, 14.314], [-8.881, -0.075, 14.31], [-2.257, 2.033, 14.536], [-8.694, 2.026, 14.516], [-5.536, 3.91, 16.443], [-5.575, 6.411, 16.281], [-7.679, 5.077, 16.661], [-9.897, 3.846, 16.577], [-7.805, 7.594, 16.35], [-9.834, 6.309, 16.466], [-11.972, 5.015, 16.562], [-14.125, 3.874, 16.581], [-12.016, 7.517, 16.21], [-14.21, 6.339, 16.403], [-3.471, 5.098, 16.652], [-3.343, 7.634, 16.328], [-4.15, 3.82, 18.573], [-4.176, 6.386, 18.528], [-6.26, 5.108, 18.581], [-8.447, 3.828, 18.579], [-6.322, 7.58, 18.429], [-8.445, 6.352, 18.576], [-10.584, 5.104, 18.594], [-12.728, 3.823, 18.574], [-10.625, 7.553, 18.519], [-12.759, 6.348, 18.481], [-14.881, 5.103, 18.576], [-14.897, 7.574, 18.546], [-2.725, 3.845, 20.612], [-2.725, 6.334, 20.612], [-4.873, 5.089, 20.612], [-7.021, 3.845, 20.612], [-4.873, 7.579, 20.612], [-7.021, 6.334, 20.612], [-9.169, 5.089, 20.612], [-11.317, 3.845, 20.612], [-9.169, 7.579, 20.612], [-11.317, 6.334, 20.612], [-13.465, 5.089, 20.612], [-13.465, 7.579, 20.612], [-5.589, 3.845, 22.668], [-5.589, 6.334, 22.668], [-7.737, 5.089, 22.668], [-9.885, 3.845, 22.668], [-7.737, 7.579, 22.668], [-9.885, 6.334, 22.668], [-12.033, 5.089, 22.668], [-14.181, 3.845, 22.668], [-12.033, 7.579, 22.668], [-14.181, 6.334, 22.668], [-3.441, 5.089, 22.668], [-3.441, 7.579, 22.668]]}, "run_times": ["search of a film's placings with PET-MAD (112 atoms): 70 s on 16 vCPUs (AMD EPYC).", "r²SCAN+rVV10 relaxation of a slab, 5 runs (48 to 112 atoms): 59 to 381 s each on 16 vCPUs (Intel Xeon).", "r²SCAN+rVV10 levels of a slab (112 atoms): 100 s on 16 vCPUs (Intel Xeon)."]}